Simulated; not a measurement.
{"material": "amorphous Hf₀.₅Zr₀.₅O₁.₇₁N₀.₁₉ on Si", "family": "amorphous insulators on silicon, germanium and other cubic channels", "design": {"channel": "Si", "host": "Hf", "guest": "Zr", "share": 0.5, "nitrogen": 0.1}, "what": "one cell of amorphous Hf₀.₅Zr₀.₅O₁.₇₁N₀.₁₉", "formula": "Hf17Zr17N6O59", "method": "Quenched from the melt with the learned potential PET-MAD, which also gave the vibrations, and relaxed with its cell in r²SCAN (our DFT code). The gap with vibrations is from one snapshot, so its difference from the gap at rest is noisy. A gap is at Γ. It passes over one filled level for every 20 anions, and up to as many empty ones that are spread over fewer than ten atoms. The optical permittivity is from r²SCAN in VASP.", "check_against_measurements": {"summary": "This method failed its check, against internal photoemission from one group on 12 channels and photoemission from seven groups on silicon. Between channels, a change in the insulator's conduction edge over the channel's valence edge was 0.68 eV off (root mean square), where 0.5 was allowed and predicting no change gives 0.70. A change of insulator was 0.69 eV off for electrons, against 0.64, and 0.87 for holes, against 0.92. Without silica, both were about twice as far off as predicting no change. Against internal photoemission, the conduction edges of insulators other than silica lay 0.5 eV too low on silicon, on average, and 0.5 eV too high on germanium. Barriers for holes were 0.7 eV too high on average, and Al₂O₃'s and HfO₂'s on silicon 0.9 to 2.3 eV too high. Nine of the alloy channels weren't compared, SiGe among them. The channel's gap, which the barrier for electrons subtracts, is unchecked, as are the density, the permittivity and the bonds.", "properties": {}}, "caveats": ["By our own rule, a cell is partly crystallised if its cations' strongest Bragg peak is over half a perfect crystal's. Glassy ones have 0.15 to 0.4 of it, and some lie between.", "The hybrid's gaps of these glasses can miss those of real films by about 2 eV either way. Silica's is 9.9 eV against a measured 8.9 (Afanas'ev and Stesmans, 2000)."], "quench_ps": 14.1, "partly_crystallised": false, "density_g_cm3": 7.443, "optical_permittivity_zz": 4.701, "gap_ev": {"r2scan": 3.729, "hse06": 4.668, "dielectric_dependent_pbe0": 5.103, "dielectric_dependent_pbe0_with_vibrations": 5.112}, "cations": {"Hf": {"anions_around": 6.412, "median_bond_angstrom": 2.122}, "Zr": {"anions_around": 6.471, "median_bond_angstrom": 2.152}}, "largest_force_left_ev_angstrom": 0.032, "structure_from_learned_potential": {"lattice_angstrom": [[10.79, 0.0, 0.0], [0.0, 10.79, 0.0], [0.0, 0.0, 10.79]], "sites_fractional": [["Hf", 0.0422, 0.4612, 0.7321], ["O", 0.2313, 0.379, 0.7597], ["N", 0.5757, 0.0395, 0.9162], ["O", 0.4855, 0.2931, 0.7993], ["Hf", 0.1667, 0.19, 0.7234], ["Zr", 0.9674, 0.1563, 0.3377], ["Zr", 0.1823, 0.7204, 0.0976], ["Zr", 0.6044, 0.6151, 0.9284], ["O", 0.1147, 0.0691, 0.0886], ["O", 0.7718, 0.9149, 0.0235], ["O", 0.1355, 0.6182, 0.6697], ["Zr", 0.2282, 0.618, 0.5027], ["O", 0.0967, 0.0364, 0.6328], ["O", 0.8302, 0.3854, 0.7479], ["O", 0.4197, 0.6005, 0.8669], ["Zr", 0.192, 0.9798, 0.9402], ["Zr", 0.7812, 0.5668, 0.6827], ["N", 0.9301, 0.5953, 0.8182], ["Hf", 0.4805, 0.9038, 0.0355], ["O", 0.3515, 0.0151, 0.3415], ["O", 0.158, 0.6041, 0.9257], ["O", 0.3171, 0.8295, 0.9678], ["O", 0.6102, 0.4922, 0.7639], ["O", 0.805, 0.8922, 0.3216], ["Zr", 0.3319, 0.2934, 0.4516], ["Hf", 0.2413, 0.1762, 0.1817], ["O", 0.0751, 0.8295, 0.975], ["O", 0.3846, 0.64, 0.635], ["Zr", 0.7237, 0.7955, 0.1764], ["Hf", 0.6841, 0.3048, 0.8365], ["Hf", 0.658, 0.3865, 0.1485], ["O", 0.4428, 0.4182, 0.5545], ["O", 0.9304, 0.4987, 0.5794], ["O", 0.8125, 0.1918, 0.9378], ["Hf", 0.9864, 0.2011, 0.0142], ["Hf", 0.0567, 0.7416, 0.8112], ["O", 0.6616, 0.6741, 0.5631], ["Hf", 0.9196, 0.9721, 0.609], ["O", 0.0718, 0.6393, 0.3978], ["N", 0.0478, 0.5567, 0.1373], ["Hf", 0.4356, 0.1778, 0.9375], ["O", 0.8507, 0.6639, 0.293], ["O", 0.4463, 0.9255, 0.6676], ["O", 0.0222, 0.2847, 0.6526], ["O", 0.5289, 0.4989, 0.0682], ["Zr", 0.4095, 0.4641, 0.7403], ["Zr", 0.9016, 0.5359, 0.0034], ["O", 0.5575, 0.7312, 0.0915], ["O", 0.5743, 0.4818, 0.2958], ["N", 0.5856, 0.9727, 0.1845], ["O", 0.0967, 0.3007, 0.1457], ["O", 0.3963, 0.2489, 0.2773], ["Zr", 0.1821, 0.4427, 0.0325], ["O", 0.8358, 0.4307, 0.1718], ["O", 0.8929, 0.8043, 0.5328], ["Zr", 0.3793, 0.782, 0.7656], ["Hf", 0.8424, 0.3088, 0.5698], ["O", 0.6955, 0.2075, 0.6747], ["O", 0.5655, 0.9592, 0.447], ["O", 0.2053, 0.8509, 0.7638], ["O", 0.7072, 0.437, 0.5259], ["N", 0.1584, 0.172, 0.3581], ["O", 0.5435, 0.8078, 0.8753], ["O", 0.8672, 0.1284, 0.5028], ["O", 0.3922, 0.6293, 0.3885], ["O", 0.2935, 0.558, 0.1382], ["Zr", 0.5621, 0.5401, 0.4735], ["O", 0.3511, 0.0506, 0.0666], ["Hf", 0.2009, 0.0187, 0.4716], ["Hf", 0.4571, 0.6103, 0.202], ["O", 0.5948, 0.257, 0.0205], ["Hf", 0.7063, 0.8331, 0.4786], ["N", 0.7197, 0.9494, 0.6441], ["Hf", 0.7249, 0.8879, 0.8345], ["O", 0.2547, 0.8272, 0.4701], ["O", 0.7309, 0.4481, 0.9642], ["O", 0.3079, 0.2931, 0.0337], ["Zr", 0.4149, 0.8375, 0.3688], ["O", 0.3011, 0.0995, 0.8299], ["O", 0.7241, 0.7075, 0.8013], ["Zr", 0.5653, 0.065, 0.6242], ["O", 0.0642, 0.1164, 0.8662], ["O", 0.9201, 0.8809, 0.7781], ["O", 0.887, 0.1323, 0.1658], ["O", 0.2177, 0.4389, 0.4564], ["O", 0.7763, 0.6682, 0.047], ["O", 0.2864, 0.1628, 0.5766], ["O", 0.3576, 0.7869, 0.2008], ["Hf", 0.9779, 0.7964, 0.353], ["O", 0.5136, 0.1865, 0.4857], ["O", 0.0221, 0.3778, 0.9283], ["Hf", 0.5277, 0.1091, 0.3167], ["O", 0.0939, 0.8237, 0.2176], ["O", 0.9259, 0.3317, 0.3882], ["Zr", 0.9584, 0.5061, 0.2997], ["O", 0.0236, 0.9728, 0.4191], ["O", 0.6609, 0.2156, 0.2386], ["Zr", 0.7058, 0.0934, 0.0772], ["O", 0.5929, 0.7409, 0.3349]]}, "structure_after_r2scan": {"lattice_angstrom": [[10.812, -0.051, 0.087], [-0.051, 10.708, 0.134], [0.087, 0.134, 10.819]], "sites_fractional": [["Hf", 0.0402, 0.463, 0.7322], ["O", 0.2318, 0.3797, 0.7598], ["N", 0.5775, 0.0383, 0.9154], ["O", 0.4884, 0.2881, 0.7935], ["Hf", 0.1666, 0.1892, 0.7215], ["Zr", 0.9706, 0.159, 0.3354], ["Zr", 0.1775, 0.718, 0.0983], ["Zr", 0.6036, 0.6126, 0.9277], ["O", 0.116, 0.0688, 0.0902], ["O", 0.7693, 0.9135, 0.0247], ["O", 0.1309, 0.6244, 0.6685], ["Zr", 0.2273, 0.6217, 0.5041], ["O", 0.0955, 0.0381, 0.6311], ["O", 0.8313, 0.3872, 0.7475], ["O", 0.4208, 0.5957, 0.8671], ["Zr", 0.192, 0.9804, 0.9428], ["Zr", 0.7827, 0.5705, 0.6806], ["N", 0.9284, 0.5957, 0.8181], ["Hf", 0.4786, 0.8984, 0.0383], ["O", 0.3501, 0.0168, 0.3343], ["O", 0.1583, 0.6059, 0.9235], ["O", 0.316, 0.8274, 0.9667], ["O", 0.6123, 0.4908, 0.7663], ["O", 0.8051, 0.8929, 0.3208], ["Zr", 0.3337, 0.2973, 0.4492], ["Hf", 0.2449, 0.1736, 0.1812], ["O", 0.0717, 0.828, 0.9758], ["O", 0.3781, 0.6401, 0.6388], ["Zr", 0.7238, 0.7924, 0.1782], ["Hf", 0.686, 0.3032, 0.8364], ["Hf", 0.6571, 0.385, 0.1476], ["O", 0.4467, 0.4209, 0.5526], ["O", 0.9333, 0.5018, 0.5792], ["O", 0.8139, 0.1913, 0.9385], ["Hf", 0.9872, 0.1989, 0.0147], ["Hf", 0.0549, 0.7449, 0.8115], ["O", 0.658, 0.6756, 0.5654], ["Hf", 0.919, 0.9718, 0.6066], ["O", 0.0722, 0.6402, 0.3968], ["N", 0.047, 0.5571, 0.1351], ["Hf", 0.4364, 0.1765, 0.9365], ["O", 0.8509, 0.666, 0.2922], ["O", 0.4465, 0.9289, 0.6769], ["O", 0.0219, 0.2852, 0.6551], ["O", 0.5262, 0.495, 0.0685], ["Zr", 0.411, 0.4636, 0.7378], ["Zr", 0.8997, 0.5359, 0.0046], ["O", 0.5586, 0.7264, 0.0945], ["O", 0.5742, 0.4803, 0.2934], ["N", 0.5807, 0.969, 0.1876], ["O", 0.0975, 0.2974, 0.1461], ["O", 0.3982, 0.2526, 0.2746], ["Zr", 0.1823, 0.4411, 0.0286], ["O", 0.8332, 0.4325, 0.1763], ["O", 0.8892, 0.8027, 0.5336], ["Zr", 0.3769, 0.7805, 0.7703], ["Hf", 0.8461, 0.3106, 0.5704], ["O", 0.6999, 0.2083, 0.675], ["O", 0.5601, 0.9579, 0.4505], ["O", 0.2053, 0.8539, 0.7656], ["O", 0.7123, 0.4407, 0.5233], ["N", 0.1614, 0.174, 0.3588], ["O", 0.5433, 0.8043, 0.8791], ["O", 0.87, 0.1307, 0.5014], ["O", 0.3927, 0.6297, 0.388], ["O", 0.2896, 0.554, 0.1378], ["Zr", 0.5687, 0.542, 0.4681], ["O", 0.3507, 0.047, 0.0657], ["Hf", 0.2023, 0.019, 0.4719], ["Hf", 0.4517, 0.6041, 0.2005], ["O", 0.5921, 0.2548, 0.021], ["Hf", 0.7043, 0.8363, 0.4795], ["N", 0.719, 0.952, 0.6428], ["Hf", 0.7216, 0.8897, 0.8347], ["O", 0.2586, 0.8277, 0.469], ["O", 0.731, 0.4454, 0.966], ["O", 0.309, 0.2928, 0.0308], ["Zr", 0.4176, 0.8369, 0.3615], ["O", 0.2998, 0.1024, 0.8307], ["O", 0.724, 0.7087, 0.8003], ["Zr", 0.5645, 0.0686, 0.6262], ["O", 0.0644, 0.1145, 0.8672], ["O", 0.9182, 0.8839, 0.7775], ["O", 0.8861, 0.1317, 0.1665], ["O", 0.2194, 0.44, 0.4632], ["O", 0.7762, 0.6666, 0.0481], ["O", 0.2883, 0.1628, 0.5747], ["O", 0.3581, 0.7848, 0.1968], ["Hf", 0.9772, 0.798, 0.3528], ["O", 0.5152, 0.1891, 0.4844], ["O", 0.0215, 0.3781, 0.9307], ["Hf", 0.5262, 0.1101, 0.3184], ["O", 0.0946, 0.8257, 0.2165], ["O", 0.9308, 0.334, 0.3886], ["Zr", 0.9586, 0.5083, 0.3], ["O", 0.0258, 0.9722, 0.4199], ["O", 0.6623, 0.2121, 0.2365], ["Zr", 0.7047, 0.0913, 0.0782], ["O", 0.5954, 0.7392, 0.3391]]}, "run_times": ["r²SCAN and HSE06 on the channel's crystal in our DFT code (8 atoms): 26 s on 16 vCPUs (Intel Xeon).", "melt, quench and vibrations of the glass with PET-MAD, 6 runs (99 atoms): 913 to 2,389 s each on 4 vCPUs (AMD EPYC, Intel Xeon).", "r²SCAN relaxation of the glass in our DFT code, 6 runs (99 atoms): 178 to 610 s each on 16 vCPUs (Intel Xeon).", "levels of the glass in our DFT code, once with HSE06 and twice with dielectric-dependent PBE0, 6 runs (99 atoms): 324 to 1,142 s each on 16 vCPUs (AMD EPYC, Intel Xeon).", "melt and quench of the insulator on the channel with PET-MAD, 10 runs (214 atoms): 568 to 1,308 s each on 16 vCPUs (AMD EPYC, Intel Xeon).", "r²SCAN relaxation of the stack in our DFT code, 10 runs (214 atoms): 130 to 380 s each on 16 vCPUs (AMD EPYC, Intel Xeon)."]}